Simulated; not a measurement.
{"formula": "CaLaAgFeO6", "space_group": "P1", "property": "relaxed structure and formation energy", "method": {"name": "r²SCAN+U (U = 2.5 eV on Fe)", "program": "dft", "known_error": "On oxides and halides with a U in our tests, it missed measured formation enthalpies by 0.03 eV per atom and volumes by 1% on average. Its competing phases and elements may have used any of our builds. Put on one zero, their energies agreed within 0.13 meV per atom in nine of ten, but about one magnetic run in fifty ended in another state."}, "notes": ["A learned potential took the relaxation's first steps, and DFT finished it. No distortion of lower symmetry was looked for, except any that an order of spins or orbitals brings, so the crystal may be unstable against one.", "The hull is built from a list of measured and predicted phases of these elements, in the same method. Most of those were relaxed by a learned potential and then loosely by DFT, which in a few left the potential's cell as it was.", "The energies of the metals with a U, and of O₂, F₂ and Cl₂, each have a shift that is fitted to measured formation enthalpies.", "A label such as Ag1 counts that element's sites, in the structure's order.", "Its gap is called direct or indirect in the zone of the magnetic cell, which is twice as large as the crystal's primitive cell and folds its bands.", "In our tests on oxides, the gap in r²SCAN with a U missed measured ones by 0.5 eV on average, and was about as often too wide as too narrow.", "r²SCAN+U can choose the wrong magnetic order, or give one to a crystal that really has none."], "caution": "Some of these results are doubtful; see the notes after them.", "structure": {"cell": {"a": 5.62, "b": 5.849, "c": 7.617, "alpha": 89.38, "beta": 89.75, "gamma": 84.58}, "sites": [["Ag", "1a", 0, 0, 0], ["Ag", "1a", 0.4977, 0.4968, 0.4977], ["Ca", "1a", -0.0001, 0.4351, 0.7455], ["Ca", "1a", 0.4824, 0.0615, 0.2452], ["La", "1a", 0.5152, 0.9401, 0.7489], ["La", "1a", 0.9996, 0.5528, 0.2451], ["Fe", "1a", 0.0013, 0.9976, 0.4976], ["Fe", "1a", 0.4992, 0.4911, 0.995], ["O", "1a", 0.0936, 0.0411, 0.7457], ["O", "1a", 0.159, 0.2483, 0.4442], ["O", "1a", 0.2375, 0.3345, 0.0345], ["O", "1a", 0.3096, 0.8008, 0.0491], ["O", "1a", 0.3129, 0.8077, 0.4487], ["O", "1a", 0.3936, 0.5335, 0.75], ["O", "1a", 0.5916, 0.4549, 0.2437], ["O", "1a", 0.6844, 0.1873, 0.9564], ["O", "1a", 0.6967, 0.1942, 0.5465], ["O", "1a", 0.762, 0.6459, 0.9516], ["O", "1a", 0.8534, 0.739, 0.5515], ["O", "1a", 0.8944, 0.9585, 0.2517]], "relaxed_in": "r²SCAN+U (U = 2.5 eV on Fe)", "before_relaxation": {"source": "a calculated one from the Alexandria database", "space_group": "P1", "cell": {"a": 5.681, "b": 5.929, "c": 7.716, "alpha": 89.43, "beta": 89.65, "gamma": 84.41}, "sites": [["Ag", "1a", 0, 0, 0], ["Ag", "1a", 0.4978, 0.4953, 0.4986], ["Ca", "1a", 0.0042, 0.4367, 0.746], ["Ca", "1a", 0.4814, 0.0621, 0.2456], ["La", "1a", 0.517, 0.9339, 0.7502], ["La", "1a", 0.9972, 0.5541, 0.2451], ["Fe", "1a", 0.0005, 0.9981, 0.4982], ["Fe", "1a", 0.4993, 0.4899, 0.9965], ["O", "1a", 0.1001, 0.0457, 0.746], ["O", "1a", 0.1557, 0.2543, 0.4417], ["O", "1a", 0.2323, 0.3356, 0.0384], ["O", "1a", 0.3133, 0.7998, 0.0505], ["O", "1a", 0.3146, 0.811, 0.4497], ["O", "1a", 0.3913, 0.5397, 0.7511], ["O", "1a", 0.5982, 0.4485, 0.245], ["O", "1a", 0.6772, 0.1826, 0.9562], ["O", "1a", 0.693, 0.1879, 0.5498], ["O", "1a", 0.7665, 0.644, 0.9519], ["O", "1a", 0.8518, 0.7353, 0.5536], ["O", "1a", 0.8916, 0.9531, 0.252]]}}, "values": {"formation_energy_eV_per_atom": -2.104, "energy_above_hull_meV_per_atom": 77, "band_gap_eV": 0.36, "gap_is_direct": true, "least_direct_gap_eV": 0.36, "density_g_per_cm3": 5.85, "volume_Å3_per_atom": 12.46, "magnetic_order": "antiferromagnetic", "kind_of_order_is_decided_in_this_method": true, "net_moment_μB_per_formula_unit": 0.0, "dimensions_of_bonding": 3, "is_polar": true, "nearest_neighbours_Å": {"Fe–O": 1.82, "Ag–O": 2.01, "Ca–O": 2.31, "La–O": 2.39}, "neighbours": {"Ag1 and Ag2": "6 O (4 at 2.01 to 2.04 and 2 at 2.49 to 2.60 Å) [AgO₆ octahedron, uneven bonds, angles 82 to 100°]", "Ca1": "8 O at 2.31 to 2.87 Å [1 more O at 3.40 Å]", "Ca2": "8 O at 2.34 to 2.75 Å", "La1": "8 O at 2.39 to 2.71 Å [3 more O at 3.36 to 3.45 Å]", "La2": "8 O at 2.39 to 2.88 Å [1 more O at 3.32 Å]", "Fe1 and Fe2": "6 O at 1.82 to 2.06 Å [FeO₆ octahedron, uneven bonds, angles 87 to 95°]", "O1, O6, O7 and O12": "1 Fe at 1.97 to 1.99 Å, 1 Ag at 2.01 to 2.02 Å (Fe–O–Ag 141 to 148°), 1 Ca at 2.31 to 2.44 Å and 1 La at 2.39 to 2.54 Å", "O2 and O3": "1 Fe at 1.82 to 1.83 Å, 1 La at 2.39 to 2.43 Å, 2 Ca at 2.54 to 2.67 Å and 1 Ag at 2.49 to 2.54 Å", "O4 and O5": "1 Ag at 2.03 to 2.04 Å, 1 Fe at 2.02 to 2.06 Å (Ag–O–Fe 143 to 144°), 1 Ca at 2.39 to 2.42 Å and 2 La at 2.71 to 2.88 Å", "O8 and O9": "1 Fe at 2.00 to 2.01 Å, 1 Ag at 2.02 to 2.03 Å (Fe–O–Ag 145 to 147°), 1 La at 2.41 to 2.42 Å and 2 Ca at 2.60 to 2.87 Å", "O10 and O11": "1 Fe at 1.83 to 1.84 Å, 1 Ca at 2.34 to 2.39 Å, 1 Ag at 2.59 to 2.60 Å and 2 La at 2.60 to 2.68 Å"}, "shortest_distances_of_other_pairs_Å": {"Ca–Fe": 3.15, "Ag–Ca": 3.18, "Ag–La": 3.2, "La–Fe": 3.22, "Ca–La": 3.76, "Ag–Fe": 3.79}, "lowest_mixture_of_other_formulas": [{"formula": "LaFeO3", "space_group": "Pnma", "share_of_atoms": 0.5, "formation_energy_eV_per_atom": -2.848, "structure_is_from": "the Materials Project"}, {"formula": "CaAg2O4", "space_group": "I4_1/a", "share_of_atoms": 0.35, "formation_energy_eV_per_atom": -1.197, "structure_is_from": "the Materials Project"}, {"formula": "CaO2", "space_group": "C2/c", "share_of_atoms": 0.15, "formation_energy_eV_per_atom": -2.259, "structure_is_from": "OQMD"}], "energy_above_that_mixture_meV_per_atom": 77}, "notes_on_the_results": {"notes": ["Through its 6 O, each Ag shares faces with 1 Ca and 1 La, edges with 2 Ca and 2 La, and corners with 1 Ca, 1 La and 6 Fe. Through its 8 O, each Ca shares faces with 1 Ag and 1 Fe, edges with 2 Ag, 4 La and 2 Fe, and corners with 1 Ag, 4 Ca, 2 La and 1 Fe. Through its 8 O, each La shares faces with 1 Ag and 1 Fe, edges with 2 Ag, 4 Ca and 2 Fe, and corners with 1 Ag, 2 Ca, 4 La and 1 Fe. Through its 6 O, each Fe shares faces with 1 Ca and 1 La, edges with 2 Ca and 2 La, and corners with 6 Ag, 1 Ca and 1 La.", "The formation energy is relative to fcc Ag, fcc Ca, double hcp La, Fe's fitted energy and O₂'s fitted energy.", "Another structure of this formula, one from the Materials Project in space group Pc, lies 4 meV per atom above the crystal, which counts as a tie, and its volume is about 3% larger.", "Occupations of the d shells' natural orbitals, out of 1 for each spin, with U = 2.5 eV on Fe: Fe1, majority 1.00, 0.99 × 2, 0.96, 0.74 and minority 0.38, 0.29, 0.18, 0.17, 0.13; Fe2, majority 1.00 × 3, 0.96, 0.74 and minority 0.38, 0.29, 0.18, 0.17, 0.12.", "The electrons with a U may settle in several states, and this is the lowest that a search found in this cell."]}, "run_times": {"relaxation_and_ground_state": ["The learned potential PET-OMat, first guess at the structure, which DFT may not use (20 atoms): 11 s on 4 vCPUs (AMD EPYC).", "r²SCAN+U single point, 38 runs: from 17 s (20 atoms, 36 k-points, spin-polarised) to 6.2 min (40 atoms, 210 k-points, spin-polarised) on 16 vCPUs, summing to 31 min.", "r²SCAN+U search for the lowest filling of the orbitals, 2 runs (20 atoms, 12 k-points, spin-polarised, light settings): 2.6 to 2.8 min each on 4 vCPUs (AMD EPYC).", "r²SCAN+U search for the lowest filling of the orbitals (40 atoms, 8 k-points, spin-polarised, light settings): 20 s on 16 vCPUs (AMD EPYC).", "r²SCAN+U relaxation, 3 runs (20 atoms, spin-polarised): from 52 s (80 k-points, 5 steps) to 3.8 min (168 k-points, 9 steps) on 16 vCPUs (AMD EPYC), summing to 5.7 min.", "r²SCAN+U single point with band energies, 4 runs (40 atoms, 210 k-points, spin-polarised): from 5.0 min (bands at 15 k-points) to 9.0 min (bands at 171 k-points) on 16 vCPUs (AMD EPYC), summing to 27 min.", "Together these used 17 vCPU-hours."]}}